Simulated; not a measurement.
{"formula": "C30H16CuN6O2", "space_group": "P-1", "property": "relaxed structure and formation energy", "method": {"name": "r²SCAN+rVV10", "program": "dft", "known_error": "On molecular and organic crystals with hydrogen in our tests, none with a Hubbard U, it put 14 formation energies 0.1 eV per atom below their measured enthalpies, and made volumes 5% too small, on average. Its competing phases and elements may have used any of our builds. Put on one zero, their energies agreed within 0.13 meV per atom in nine of ten, but about one magnetic run in fifty ended in another state."}, "notes": ["The hull is built from a list of measured and predicted phases of these elements, in the same method. Most of those were relaxed by a learned potential and then loosely by DFT, which in a few left the potential's cell as it was.", "In our tests the cohesive energies of 22 transition metals missed by 0.4 eV per atom on average, and a compound carries its elements' errors in proportion.", "The formation energy leaves out zero-point energy, which matters with so much hydrogen.", "The cohesive energy is relative to free atoms, and not to free molecules.", "An organic compound can lie far above the hull and still keep, since its bonds change only over high barriers.", "The groups are judged by their atoms' distances, and leave out bonds to metals.", "A label such as C1 counts that element's sites, in the structure's order.", "The formation energy is relative to fcc Cu, graphite, O₂ molecules, N₂ molecules and H₂ molecules.", "Our list of phases has no other structure of this formula, so none was compared.", "r²SCAN binds monovalent Cu in oxides too weakly against divalent Cu and the metal, by about 0.1 eV for each Cu atom in our test against measurement. So it makes Cu₂O unstable against CuO and Cu, though the real one is stable.", "Without a U, the gap in r²SCAN+rVV10 of a compound with moments on an open d shell can be several times too narrow.", "r²SCAN+rVV10 can choose the wrong magnetic order, or give one to a crystal that really has none."], "caution": "Some of these results are doubtful; see the notes after them.", "values": {"formation_energy_eV_per_atom": 0.058, "energy_above_hull_meV_per_atom": 295, "cohesive_energy_eV_per_atom": 5.53, "band_gap_eV": 0.23, "gap_is_direct": false, "least_direct_gap_eV": 0.3, "density_g_per_cm3": 1.67, "volume_Å3_per_atom": 10.05, "magnetic_order": "ferromagnetic", "kind_of_order_is_decided_in_this_method": false, "net_moment_μB_per_formula_unit": 1.0, "covalent_groups_of_non_metals_per_formula_unit": {"C12H4N4": 1, "C9H6NO": 2}, "dimensions_of_bonding": 0, "is_polar": false, "nearest_neighbours_Å": {"C–H": 1.08, "C–N": 1.16, "C–O": 1.3, "C–C": 1.36, "Cu–N": 1.93}, "neighbours": {"Cu": "2 N at 1.93 Å and 2 O at 1.95 Å [CuN₂O₂ square, angles 85 to 95°]", "C1 and C2": "1 N at 1.16 Å and 1 C at 1.41 Å (N–C–C 177 to 179°)", "C3, C7 and C15": "3 C at 1.40 to 1.43 Å", "C4": "1 O at 1.30 Å and 2 C at 1.40 and 1.43 Å", "C5, C8, C9, C10, C11, C13 and C14": "1 H at 1.08 Å and 2 C at 1.36 to 1.43 Å (C–C–C 119 to 123°)", "C6": "1 N at 1.35 Å and 2 C at 1.41 and 1.43 Å", "C12": "1 H at 1.08 Å, 1 N at 1.32 Å and 1 C at 1.40 Å (N–C–C 122°)", "O": "1 C at 1.30 Å and 1 Cu at 1.95 Å (C–O–Cu 111°)", "N1 and N2": "1 C at 1.16 Å", "N3": "2 C at 1.32 and 1.35 Å (120° apart) and 1 Cu at 1.93 Å", "H1, H2, H3, H4, H5, H6, H7 and H8": "1 C at 1.08 Å"}, "lowest_mixture_of_other_formulas": [{"formula": "C", "share_of_atoms": 0.518}, {"formula": "NH3", "space_group": "P2_13", "share_of_atoms": 0.218, "formation_energy_eV_per_atom": -0.365, "structure_is_from": "the Materials Project"}, {"formula": "NH4CH2O2N", "space_group": "Ibam", "share_of_atoms": 0.2, "formation_energy_eV_per_atom": -0.731, "structure_is_from": "the Materials Project"}, {"formula": "C3H6N6", "space_group": "P2_1/c", "share_of_atoms": 0.045, "formation_energy_eV_per_atom": -0.23}, {"formula": "Cu", "share_of_atoms": 0.018}], "energy_above_that_mixture_meV_per_atom": 295}, "structure": {"cell": {"a": 6.954, "b": 7.408, "c": 11.663, "alpha": 82.3, "beta": 86.92, "gamma": 68.26}, "sites": [["Cu", "1a", 0, 0, 0], ["C", "2i", 0.0458, 0.7635, 0.6138], ["C", "2i", 0.0996, 0.9055, 0.342], ["C", "2i", 0.1276, 0.0589, 0.3901], ["C", "2i", 0.1505, 0.2187, 0.1106], ["C", "2i", 0.1852, 0.3638, 0.1622], ["C", "2i", 0.3148, 0.0312, 0.1167], ["C", "2i", 0.3148, 0.0309, 0.443], ["C", "2i", 0.3407, 0.1855, 0.4941], ["C", "2i", 0.3496, 0.2034, 0.825], ["C", "2i", 0.3733, 0.3226, 0.2174], ["C", "2i", 0.3952, 0.3395, 0.8764], ["C", "2i", 0.4129, 0.7154, 0.0696], ["C", "2i", 0.4685, 0.8591, 0.7766], ["C", "2i", 0.4813, 0.8447, 0.4505], ["C", "2i", 0.4956, 0.0105, 0.8276], ["O", "2i", 0.0192, 0.7593, 0.9418], ["N", "2i", 0.0767, 0.7777, 0.3042], ["N", "2i", 0.1926, 0.6219, 0.6146], ["N", "2i", 0.2736, 0.895, 0.0665], ["H", "2i", 0.0661, 0.5085, 0.1592], ["H", "2i", 0.2164, 0.3278, 0.4891], ["H", "2i", 0.2036, 0.2429, 0.781], ["H", "2i", 0.2854, 0.4886, 0.8755], ["H", "2i", 0.3255, 0.8872, 0.7322], ["H", "2i", 0.3673, 0.6143, 0.0292], ["H", "2i", 0.3933, 0.4374, 0.2584], ["H", "2i", 0.4649, 0.7253, 0.4126]], "relaxed_in": "r²SCAN+rVV10", "before_relaxation": {"source": "a measured one from the Crystallography Open Database", "space_group": "P-1", "cell": {"a": 7.127, "b": 7.543, "c": 12.014, "alpha": 83.5, "beta": 88.78, "gamma": 67.72}, "sites": [["Cu", "1a", 0, 0, 0], ["C", "2i", 0.0377, 0.7618, 0.612], ["C", "2i", 0.1046, 0.9085, 0.3421], ["C", "2i", 0.1354, 0.0593, 0.3915], ["C", "2i", 0.1497, 0.2137, 0.111], ["C", "2i", 0.1839, 0.356, 0.1606], ["C", "2i", 0.3138, 0.0292, 0.1165], ["C", "2i", 0.3161, 0.031, 0.4436], ["C", "2i", 0.3428, 0.1827, 0.4958], ["C", "2i", 0.3525, 0.1996, 0.8299], ["C", "2i", 0.3711, 0.3173, 0.2135], ["C", "2i", 0.3958, 0.3334, 0.8802], ["C", "2i", 0.4138, 0.7185, 0.0683], ["C", "2i", 0.4724, 0.859, 0.7809], ["C", "2i", 0.4834, 0.8464, 0.4498], ["C", "2i", 0.4989, 0.0098, 0.8301], ["O", "2i", 0.0191, 0.767, 0.9403], ["N", "2i", 0.0789, 0.7862, 0.3051], ["N", "2i", 0.1782, 0.624, 0.6117], ["N", "2i", 0.2734, 0.8944, 0.0666], ["H", "2i", 0.085, 0.474, 0.1576], ["H", "2i", 0.233, 0.302, 0.4903], ["H", "2i", 0.236, 0.233, 0.7981], ["H", "2i", 0.308, 0.45, 0.8788], ["H", "2i", 0.353, 0.886, 0.7486], ["H", "2i", 0.377, 0.631, 0.0333], ["H", "2i", 0.387, 0.414, 0.2476], ["H", "2i", 0.4707, 0.7466, 0.4157]]}}, "measured": ["Measured at 298 K: a = 7.127 Å, b = 7.543 Å, c = 12.014 Å, α = 83.50°, β = 88.78° and γ = 67.72° (Liu et al., Journal of the American Chemical Society, 2014; COD 4120440). The relaxed volume is 6.8% smaller. In the measured cell, the relaxed fractional coordinates put every atom but H within 0.11 Å of its measured place, and every H within 0.30 Å. A measured place of H is often rough, above all where it was found with X-rays, which hardly see H and put it too near the atom that it is bonded to. One C atom's nearest N in the measured crystal lies at 1.14 Å, and in the relaxed one those two lie 1.16 Å apart. Either the calculation or the measurement may be at fault, since published coordinates are often much less sure than the cell."], "notes_on_the_results": {"notes": ["DFT reaches this structure both by itself and after a learned potential has taken the relaxation's first steps. No distortion of lower symmetry was looked for, except any that an order of spins or orbitals brings, so the crystal may be unstable against one.", "Another state ties with parallel spins, which are shown by convention.", "The lowest orders that were compared lie within 1 meV per magnetic atom of each other, so in this method the crystal would order only below about 10 K, if at all, unless other pairs of spins couple more strongly.", "Its volume ends 7% smaller than in the measured structure from which it began. The calculation leaves out thermal and zero-point expansion.", "The strongest bonds, judged by their lengths, form separate CuC₁₈O₂N₂H₁₂ and C₁₂H₄N₄ groups, and the shortest contact between those is H–H at 2.14 Å. That joins two of one kind of part, and not parts of different kinds. Between atoms other than H it is C–C at 3.07 Å.", "The magnetic order is undecided, since the lowest states are too close to rank with confidence.", "The band gap runs from the top of the valence bands at the zone-boundary point k = (0.5, 0, 0) in the minority spin to the bottom of the conduction bands at the zone-boundary point k = (0, 0.5, 0) in the other. The least direct gap within one spin lies at a point near k = (0.08, −0.31, 0.13). Here k is in the reciprocal axes of the conventional cell."]}, "run_times": {"relaxation_and_ground_state": ["The learned potential PET-MAD, first guess at the structure, which DFT may not use (55 atoms): 34 s on 4 vCPUs (Intel Xeon).", "r²SCAN+rVV10 single point, 18 runs: from 8 s (55 atoms, 24 k-points, light settings) to 51 s (55 atoms, 96 k-points, spin-polarised) on 16 vCPUs, summing to 6.0 min.", "r²SCAN+rVV10 relaxation, 7 runs (spin-polarised): from 31 s (55 atoms, 40 k-points, 2 steps) to 2.5 min (55 atoms, 75 k-points, 14 steps) on 16 vCPUs (AMD EPYC), summing to 8.3 min.", "r²SCAN+rVV10 single point with band energies, 3 runs (55 atoms, 96 k-points, spin-polarised): from 45 s (bands at 15 k-points) to 1.9 min (bands at 144 k-points) on 16 vCPUs (AMD EPYC), summing to 3.6 min.", "Together these used 4.8 vCPU-hours."]}}